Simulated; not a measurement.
{"formula": "Y3Mg2", "space_group": "R-3c", "property": "electric field gradients and quadrupole couplings", "method": {"name": "r²SCAN", "program": "dft", "known_error": "In our tests on 74 crystals, none a known magnet or with a U, 83 quadrupole couplings lay typically 10% from the measured ones, but small ones can be far off, and in four salts with nearly degenerate d orbitals Fe's Mössbauer splittings were mostly 1.6 to 3 times too large."}, "notes": ["The gradients are for atoms at rest. Vzz is the tensor's principal value of largest size. A coupling is the size of eQVzz/h, for the isotope's tabulated quadrupole moment Q (Stone, IAEA, INDC(NDS)-0833, 2021).", "The gradients are those of the magnetic state, whose order, uneven filling of the orbitals or slight distortion can give a site a gradient or an asymmetry that the structure's symmetry forbids. Where it makes a site's atoms differ, the largest is given. An NQR line leaves out the hyperfine field of that order, which would split it."], "caution": "Some of these results are doubtful; see the notes after them.", "values": {"sites": {"Y": {"Vzz_1e21_V_per_m2": -2.09, "asymmetry": 0.54}, "Mg": {"Vzz_1e21_V_per_m2": 0.95, "asymmetry": 0.0, "Vzz_axis": "along c (towards a neighbouring Mg)", "isotope": "25Mg", "quadrupole_coupling_size_MHz": 4.55, "highest_NQR_line_MHz": 1.37}}}, "structure": {"cell": {"a": 9.461, "c": 11.329}, "sites": [["Y", "18e", 0.3267, 0, 0.25], ["Mg", "12c", 0, 0, 0.1244]], "relaxed_in": "r²SCAN", "starting_structure": "a calculated one from the Open Quantum Materials Database"}, "ground_state": {"method": "r²SCAN", "program": "dft", "energy_above_hull_meV_per_atom": 97, "magnetic_order": "ferromagnetic"}, "notes_on_the_results": {"notes": ["At Y, a coarser mesh of k-points may change the gradient by up to a quarter, or by 0.04 × 10²¹ V/m² where it is small.", "The remaining notes are on the crystal's structure and ground state.", "Another structure of this formula, one from Alexandria in space group P4/mmm, lies 89 meV per atom below the crystal.", "DFT often gives a metal weak moments that the real one lacks, so this one's may not be real."]}, "run_times": {"this_property": ["r²SCAN single point with electric field gradients, 2 runs (10 atoms, spin-polarised): 57 s (686 k-points) and 63 s (1,458 k-points) on 16 vCPUs (Intel Xeon)."]}}